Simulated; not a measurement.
{"formula": "Y2Pt4Ge3Si", "space_group": "P-4m2", "property": "orbital make-up of the electronic states", "method": {"name": "r²SCAN, with Löwdin's projections of the states", "program": "our DFT code", "known_error": "In our tests on 61 crystals, our DFT code and VASP agreed within 0.05 eV on a centre and 1 point on a share nine times in ten, but another choice of orbitals often changes a share by 10 to 60% of itself, and typically moves a centre by 0.1 eV, or by 0.3 for an early metal's d and 0.7 for a metal's p."}, "notes": ["Our DFT code projects the states on free atoms' orbitals, made orthogonal by Löwdin's method, and our own script averages over energy, so counts and shares are approximate.", "A shell's centre is the mean energy of the middle 80% of its filled states, over all its element's atoms, and its marks are the means around their 10% and 90% points. Its count includes its share of the bonds, so a formally empty shell has one too.", "Energies are from the Fermi level, and states are counted down to −12 eV, or −17 for Y 4d, Ge 4s, Ge 4p and Si 3p. A shell may have gaps between its marks, so its centre is a mean and needn't be a level. Weight in a distant band can pull a mark far out, and the centre too.", "Densities of states are of both spins, and are converged to about 5%, except beside narrow peaks and in dips. Those at the Fermi level are averaged over about 0.1 eV, so beside a steep edge they take in its tail.", "The rest of the states lies in shells that aren't named, such as most elements' outer s, or in no orbital, as between the atoms. Most metals' empty p shells aren't projected on, so their neighbours' counts and shares take in part of that weight.", "The d shell of Y is wide enough to take in part of the neighbours' states, so its weight in the filled states and at the Fermi level can be too high.", "These states are calculated without spin–orbit coupling, which would split Pt 5d."], "values": {"filled_shells": {"Y 4d": {"electrons_per_atom": 2.1, "centre_eV": -2.81, "lower_mark_eV": -8.3, "upper_mark_eV": -0.4}, "Pt 5d": {"electrons_per_atom": 9.0, "centre_eV": -4.29, "lower_mark_eV": -6.4, "upper_mark_eV": -2.1}, "Ge 4s": {"electrons_per_atom": 1.4, "centre_eV": -9.75, "lower_mark_eV": -11.5, "upper_mark_eV": -3.3}, "Ge 4p": {"electrons_per_atom": 2.9, "centre_eV": -4.26, "lower_mark_eV": -7.0, "upper_mark_eV": -0.8}, "Si 3p": {"electrons_per_atom": 2.9, "centre_eV": -4.32, "lower_mark_eV": -8.2, "upper_mark_eV": -0.9}}, "states_at_the_fermi_level_per_eV_per_atom": 0.46, "mean_states_per_eV_per_atom_in_ranges_from_the_fermi_level": {"−1.5 to 0 eV": 0.45, "−0.3 to 0 eV": 0.47, "0 to 0.3 eV": 0.42, "0 to 1.5 eV": 0.33}, "shares_at_the_fermi_level_percent": {"Pt 5d": 30, "Y 4d": 29, "Ge 4p": 24, "Si 3p": 5, "Ge 4s": 2, "the rest": 9}, "states_at_the_fermi_level_per_eV_per_atom_of_its_element": {"Y 4d": 0.67, "Pt 5d": 0.35, "Ge 4s": 0.037, "Ge 4p": 0.37, "Si 3p": 0.23}}, "structure": {"cell": {"a": 4.264, "c": 9.958}, "sites": [["Y", "2g", 0, 0.5, 0.2536], ["Pt", "1a", 0, 0, 0], ["Pt", "1b", 0.5, 0.5, 0], ["Pt", "2g", 0, 0.5, 0.6201], ["Ge", "1c", 0.5, 0.5, 0.5], ["Ge", "2g", 0, 0.5, 0.8647], ["Si", "1d", 0, 0, 0.5]], "relaxed_in": "r²SCAN", "starting_structure": "a calculated one from the Alexandria database"}, "ground_state": {"method": "r²SCAN", "program": "our DFT code", "energy_above_hull_meV_per_atom": 20, "magnetic_order": "none"}, "notes_on_the_results": {"notes": ["Within 1.5 eV of the Fermi level the density of states, per eV and atom and averaged over about 0.1 eV, is highest (0.55) at −0.35 eV. Within 1.5 eV of the Fermi level it is lowest (0.24) at +1.35 eV."]}, "run_times": {"this_property": ["Our DFT code, r²SCAN single point with density of states (10 atoms, 256 k-points, 1,792-point k-mesh for the density of states): 29 s on 16 vCPUs (AMD EPYC)."]}}